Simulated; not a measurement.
{"formula": "LaAg2Al5", "space_group": "Immm", "property": "relaxed structure and formation energy", "method": {"name": "r²SCAN", "program": "dft", "known_error": "On alloys and other crystals with few anions or none in our tests, it missed measured formation enthalpies by 0.05 eV per atom and volumes by 1.5% on average. Its competing phases and elements may have used any of our builds. Put on one zero, their energies agreed within 0.13 meV per atom in nine of ten, but about one magnetic run in fifty ended in another state."}, "notes": ["A learned potential took the relaxation's first steps, and DFT finished it. No distortion of lower symmetry was looked for, except any that an order of spins or orbitals brings, so the crystal may be unstable against one.", "The hull is built from a list of measured and predicted phases of these elements, in the same method. Most of those were relaxed by a learned potential and then loosely by DFT, which in a few left the potential's cell as it was.", "In our tests the cohesive energies of 22 transition metals missed by 0.4 eV per atom on average, and a compound carries its elements' errors in proportion.", "The states at the Fermi level are averaged over about 0.1 eV.", "A label such as Al1 counts that element's sites, in the structure's order.", "The formation energy is relative to double hcp La, fcc Ag and fcc Al.", "Our list of phases has no other structure of this formula, so none was compared."], "structure": {"cell": {"a": 4.178, "b": 7.364, "c": 10.163}, "sites": [["La", "2a", 0, 0, 0], ["Ag", "4j", 0.5, 0, 0.2502], ["Al", "2d", 0.5, 0, 0.5], ["Al", "8l", 0, 0.1854, 0.3601]], "relaxed_in": "r²SCAN", "before_relaxation": {"source": "a calculated one from the Alexandria database", "space_group": "Immm", "cell": {"a": 4.197, "b": 7.379, "c": 10.268}, "sites": [["La", "2a", 0, 0, 0], ["Ag", "4j", 0.5, 0, 0.2507], ["Al", "2d", 0.5, 0, 0.5], ["Al", "8l", 0, 0.1866, 0.3616]]}}, "values": {"formation_energy_eV_per_atom": -0.275, "energy_above_hull_meV_per_atom": 35, "cohesive_energy_eV_per_atom": 3.73, "band_gap_eV": 0.0, "states_at_fermi_level_per_eV_per_atom": 0.33, "unenhanced_sommerfeld_coefficient_mJ_per_K2_per_mol_of_atoms": 0.77, "density_g_per_cm3": 5.2, "volume_Å3_per_atom": 19.54, "magnetic_order": "none", "dimensions_of_bonding": 3, "is_polar": false, "nearest_neighbours_Å": {"Ag–Al": 2.54, "La–Ag": 3.29}, "neighbours": {"La": "4 Ag at 3.29 Å and 10 Al (8 at 3.43 and 2 at 3.68 Å)", "Ag": "7 Al (1 at 2.54, 2 at 2.57 and 4 at 2.73 Å) and 2 La at 3.29 Å", "Al1": "2 Ag at 2.54 Å (180° apart), 8 Al at 2.87 Å and 2 La at 3.68 Å", "Al2": "3 Ag (1 at 2.57 and 2 at 2.73 Å), 6 Al at 2.73 to 3.21 Å and 2 La at 3.43 Å"}, "lowest_mixture_of_other_formulas": [{"formula": "LaAg2Al3", "space_group": "P6/mmm", "share_of_atoms": 0.75, "formation_energy_eV_per_atom": -0.414, "structure_is_from": "Alexandria"}, {"formula": "Al", "share_of_atoms": 0.25}], "energy_above_that_mixture_meV_per_atom": 35}, "notes_on_the_results": {"notes": ["No lower state came from starting with parallel or opposed spins."]}, "run_times": {"relaxation_and_ground_state": ["The learned potential PET-MAD, first guess at the structure, which DFT may not use (8 atoms): 13 s on 4 vCPUs (AMD EPYC).", "r²SCAN single point, 8 runs (8 atoms): from 8 s (288 k-points, light settings) to 17 s (576 k-points) on 4 vCPUs (AMD EPYC), summing to 97 s.", "r²SCAN single point, 4 runs (16 atoms, spin-polarised, light settings): from 8 s to 19 s (both of those: 144 k-points) on 16 vCPUs (AMD EPYC), summing to 54 s.", "r²SCAN relaxation (8 atoms, 288 k-points, 5 steps): 7 s on 16 vCPUs (AMD EPYC).", "r²SCAN single point with band energies (8 atoms, 288 k-points, bands at 244 k-points): 13 s on 16 vCPUs (AMD EPYC).", "Together these used 27 vCPU-minutes."]}}